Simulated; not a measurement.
{"formula": "Sr2Cu2CoAlO7", "space_group": "Ima2", "property": "magnetic ordering temperature, exchange couplings and magnons", "method": {"name": "r²SCAN linear response, with a classical Monte Carlo", "program": "The DFT code and UppASD 6.0.2"}, "notes": ["The spins are turned slightly, with all the electrons free to relax, and the energy is mapped on E = −Σ J e·e over pairs of unit vectors, so a positive J favours parallel spins.", "The magnons are from linear spin-wave theory without anisotropy.", "The response leaves out the U with which the crystal was relaxed.", "The Curie–Weiss temperature is much rougher than an ordering temperature, and can have the wrong sign where couplings compete.", "A coupling's neighbours are the number of such pairs that an atom of its first site has, on average.", "An element's sites are numbered as they come in the structure.", "The remaining notes are on the crystal's structure and ground state.", "In our tests on ten oxides and oxychlorides of divalent Cu, the gap in r²SCAN with a U missed measured ones by 0.4 eV on average, and was from 1.0 too narrow to 0.4 too wide.", "r²SCAN+U can choose the wrong magnetic order, or give one to a crystal that really has none.", "Where Cu is beyond divalent, the gap and the moments can be false: r²SCAN with a U gave both to LaCuO₃, whose films are paramagnetic metals (Wang et al., arXiv:2504.07369, 2025)."], "caution": "Some of these results are doubtful; see the notes after them.", "structure": {"cell": {"a": 22.619, "b": 5.338, "c": 5.288}, "sites": [["Sr", "8c", 0.1497, 0.0099, 0], ["Cu", "8c", 0.0604, 0.5006, 0.007], ["Co", "4b", 0.25, 0.561, 0.9644], ["Al", "4a", 0, 0, 0.0065], ["O", "4b", 0.25, 0.6083, 0.6057], ["O", "8c", 0.0542, 0.1781, 0.1853], ["O", "8c", 0.0549, 0.6772, 0.3303], ["O", "8c", 0.1724, 0.025, 0.515]], "relaxed_in": "r²SCAN+U (U = 3 eV on Cu and 2.3 eV on Co)", "starting_structure": "a calculated one from the Materials Project"}, "values": {"neel_temperature_K": 276, "mean_field_temperature_K": 433, "curie_weiss_temperature_K": -102, "model_keeps_the_order": true, "magnon_bandwidth_meV": 346, "fastest_magnon_speed_km_per_s": 19, "slowest_magnon_speed_km_per_s": 7.2, "mean_spins_with_what_they_induce_μB": {"Cu": 0.75, "Co": 3.87}, "chief_couplings": [{"pair": "Cu–Cu", "distance_Å": 2.73, "neighbours": 1, "spins": "opposed", "J_meV": -1.9}, {"pair": "Cu–Cu", "distance_Å": 3.76, "neighbours": 4, "spins": "opposed", "J_meV": -20.4}, {"pair": "Cu–Cu", "distance_Å": 5.29, "neighbours": 2, "spins": "parallel", "J_meV": 4.5}, {"pair": "Cu–Cu", "distance_Å": 5.34, "neighbours": 2, "spins": "parallel", "J_meV": 4.5}, {"pair": "Co–Co", "distance_Å": 3.33, "neighbours": 2, "spins": "opposed", "J_meV": -13.0}, {"pair": "Cu–Co", "distance_Å": 4.31, "neighbours": 1, "spins": "parallel", "J_meV": 3.9}]}, "ground_state": {"method": "r²SCAN+U", "program": "dft", "energy_above_hull_meV_per_atom": 81, "magnetic_order": "antiferromagnetic"}, "notes_on_the_results": {"notes": ["In this calculation it is an insulator. The moment on O4 (0.27 μB) counts as induced, and not as a spin. Induced moments are by Hirshfeld's partitioning.", "All of one atom's couplings add up to: Cu +115, Co +30.8 meV. In such a sum each counts as positive where it favours this order. The model fades them out between 7 and 14 Å, and each sum is of the faded ones, though the chief couplings are given whole. In the model, parallel spins lie 67 meV per spin above this order, with the structure held.", "In the model this order is stable against every small turn, so no spiral, canting or other order lies lower.", "Near its ordering temperature its more weakly coupled spins have lost most of their order, which loosens the ties among the rest. So that temperature is from a second Monte Carlo, on a larger sample that is shaped for the stiffness left there. It is only an estimate, and may be the temperature at which the order spreads across one of that sample's layers. In one direction its order has next to no stiffness, since its layers or chains are hardly coupled or since couplings cancel, and a lone layer or chain of such spins never quite orders. So the Monte Carlo's figure is only an estimate: the temperature at which the order spreads across the finite sample that was simulated, or across one of its layers. Whether and where the real crystal orders would depend on its anisotropy and on quantum fluctuations, which are left out.", "The response is on a k-mesh of 144 points, with a smearing of 0.05 eV.", "With the same couplings, quantum spins that all had one S would have mean-field and Curie–Weiss temperatures (S + 1)/S times as large as these classical ones. But the model's moments differ in size, and if the real spins do too, no such factor holds.", "On Cu, r²SCAN's magnons are probably too high, as Sr₂CuO₂Cl₂'s are by nearly half."]}, "run_times": {"this_property": ["r²SCAN single point (26 atoms, 48 k-points, spin-polarised, light settings): 54 s on 16 vCPUs (AMD EPYC).", "r²SCAN single point with exchange couplings (26 atoms, 144 k-points, spin-polarised): 25 min on 16 vCPUs (Intel Xeon).", "UppASD, classical Heisenberg Monte Carlo temperature scan with the model's ground state and spin waves (6 spins and 640 couplings per cell, supercells of some thousands of spins): 4.0 min on 2 vCPUs (AMD EPYC).", "UppASD, classical Heisenberg Monte Carlo temperature scan on a larger sample (a supercell of some tens of thousands of spins): 13 min on 4 vCPUs (AMD EPYC).", "Together these used 7.8 vCPU-hours."]}}